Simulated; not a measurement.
{"formula": "LaCo5Zn7", "space_group": "Imm2", "property": "orbital make-up of the electronic states", "method": {"name": "r²SCAN, with Löwdin's projections of the states", "program": "our DFT code", "known_error": "In our tests on 61 crystals, our DFT code and VASP agreed within 0.05 eV on a centre and 1 point on a share nine times in ten, but another choice of orbitals often changes a share by 10 to 60% of itself, and typically moves a centre by 0.1 eV, or by 0.3 for an early metal's d and 0.7 for a metal's p."}, "notes": ["Our DFT code projects the states on free atoms' orbitals, made orthogonal by Löwdin's method, and our own script averages over energy, so counts and shares are approximate.", "A shell's centre is the mean energy of the middle 80% of its filled states, over all its element's atoms, and its marks are the means around their 10% and 90% points. Its count includes its share of the bonds, so a formally empty shell has one too.", "In our tests against measurement (in arXiv:1505.05245 and arXiv:2007.11150), r²SCAN put the d states of Zn and Cd 1.6 to 3.2 eV too high.", "Energies are from the Fermi level, and states are counted down to −12 eV, or −17 for La 5d and Zn 3d. A shell may have gaps between its marks, so its centre is a mean and needn't be a level. Weight in a distant band can pull a mark far out, and the centre too.", "Densities of states are of both spins, and are converged to about 5%, except beside narrow peaks and in dips. Those at the Fermi level are averaged over about 0.1 eV, so beside a steep edge they take in its tail.", "The d shell of La is wide enough to take in part of the neighbours' states, so its weight in the filled states and at the Fermi level can be too high.", "The f shell of La is empty in the free atom, so its count is mixed in from other states, and its weight in the filled states and at the Fermi level depends much on the projection.", "The remaining notes are on the crystal's structure and ground state.", "r²SCAN puts the magnetic metals Cr, Fe and Co too low in energy beside many of their compounds, so one that has been made can seem unstable, most of all where that element is among its competing phases.", "r²SCAN can give a metal moments that are too large, or that the real one lacks, and can choose the wrong order."], "caution": "Some of these results are doubtful; see the notes after them.", "values": {"filled_shells": {"La 5d": {"electrons_per_atom": 3.0, "centre_eV": -2.67, "lower_mark_eV": -6.5, "upper_mark_eV": -0.4}, "La 4f": {"electrons_per_atom": 0.2, "centre_eV": -1.75, "lower_mark_eV": -5.2, "upper_mark_eV": -0.3}, "Co 3d": {"electrons_per_atom": 7.9, "centre_eV": -2.36, "lower_mark_eV": -4.1, "upper_mark_eV": -0.9}, "Zn 3d": {"electrons_per_atom": 10.0, "centre_eV": -7.51, "lower_mark_eV": -8.0, "upper_mark_eV": -7.0}}, "states_at_the_fermi_level_per_eV_per_atom": 0.49, "mean_states_per_eV_per_atom_in_ranges_from_the_fermi_level": {"−1.5 to 0 eV": 0.71, "−0.3 to 0 eV": 0.46, "0 to 0.3 eV": 0.55, "0 to 1.5 eV": 0.63}, "shares_at_the_fermi_level_percent": {"Co 3d": 42, "La 5d": 15, "Zn 3d": 1, "La 4f": 1, "the rest": 41}, "states_at_the_fermi_level_per_eV_per_atom_of_its_element": {"La 5d": 0.96, "La 4f": 0.072, "Co 3d": 0.53, "Zn 3d": 0.011}}, "structure": {"cell": {"a": 4.87, "b": 8.678, "c": 8.778}, "sites": [["La", "2a", 0, 0, 0], ["Co", "2b", 0, 0.5, 0.2672], ["Co", "8e", 0.2493, 0.2448, 0.7642], ["Zn", "2a", 0, 0, 0.3488], ["Zn", "2a", 0, 0, 0.6599], ["Zn", "2b", 0, 0.5, 0.7427], ["Zn", "4d", 0, 0.2728, 0.512], ["Zn", "4d", 0, 0.35, 0.0143]], "relaxed_in": "r²SCAN", "starting_structure": "a calculated one from the Alexandria database"}, "ground_state": {"method": "r²SCAN", "program": "our DFT code", "energy_above_hull_meV_per_atom": 71, "magnetic_order": "ferromagnetic", "kind_of_order_is_decided_in_this_method": false}, "notes_on_the_results": {"notes": ["Within 1.5 eV of the Fermi level the density of states, per eV and atom and averaged over about 0.1 eV, is highest (1.11) at −1.45 eV. Within 1.5 eV of the Fermi level it is lowest (0.42) at −0.15 eV.", "The rest of the states lies in shells that aren't named, such as most elements' outer s, or in no orbital, as between the atoms. At the Fermi level it is so large that the named shells are a poor description. Most metals' empty p shells aren't projected on, so their neighbours' counts and shares take in part of that weight.", "The remaining notes are on the crystal's structure and ground state.", "The magnetic order is undecided, since the lowest states are too close to rank with confidence."]}, "run_times": {"this_property": ["Our DFT code, r²SCAN single point with density of states (13 atoms, 8×8×8 k-mesh, 16×16×16 k-mesh for the density of states, spin-polarised): 5.6 min on 16 vCPUs (AMD EPYC)."]}}